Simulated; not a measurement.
{"material": "amorphous Hf₆₇Si₂₅La₈ oxide", "family": "amorphous high-κ oxides", "design": {"base": "Hf", "second": "La", "second_percent": 8, "third": "Si", "third_percent": 25, "fourth": null, "fourth_percent": 0, "nitrogen": 0}, "nominal_atomic_percent": {"Hf": 22.64, "La": 2.7, "O": 66.22, "Si": 8.45}, "method": "One cell of this glass, which learned potentials quenched from the melt and DFT then relaxed. One cell's values scatter about the glass's. Springs kept the hot anions from pairing. So fast a quench leaves more disorder than a real glass has, and the composition may really crystallise or unmix. VASP then calculated the cells in r²SCAN+rVV10 at one k-point, without spin. A cell counts as relaxed if no force is over 0.15 eV/Å. A learned potential proposes how the ions follow a strain or a field, and directions in which it slides are pinned. That can leave one cell's modulus a fifth too high. The moduli are Voigt's averages, an upper bound. Neighbours are counted within 1.32 times the cation's usual distance to its three nearest anions, and their means are over the cations. The mean bond length averages each kind of bond's median. The formation energy is from the elements' crystals and molecules, whose runs had their own cutoff and k-meshes, with no correction. The electrons' responses are plain r²SCAN's. The spectrum is of independent electrons on a finer mesh, with the empty bands raised by HSE06's shift. Tauc's line is fitted where α is 30,000 to 200,000 per cm, and no gap is given where it ends well below the cells' lowest transitions. The index is at 633 nm, from ε∞ in a finite field, with that spectrum's dispersion.", "check_against_measurements": {"summary": "Against measurements on dense films and bulk glasses of oxides and oxynitrides, this method's mean error, and its root-mean-square error in a change, were: density 1% low and 5% (45 cases); Young's modulus 18% low and 21% (29 cases); index 1% high and 3% (34 cases); dielectric constant κ 3% low and 37% (76 cases); Tauc gap 13% low and 23% (31 cases, and 1 with no value). Over amorphous materials of all sorts, they were 1% high and 2% for 50 bond lengths, and 1% high and 13% for 53 coordination numbers. No formation energy or thermal conductivity was compared.", "properties": {"density": {"bar": "met", "least_change_taken_as_resolved": "12%"}, "Young's modulus": {"bar": "missed, with an error in a change of 21% (23% among films), against a bar of 11% and 64% for predicting no change", "least_change_taken_as_resolved": "26%"}, "refractive index": {"bar": "missed, with an error in a change of 4.1% among films, against a bar of 3.5% and 19% for predicting no change", "least_change_taken_as_resolved": "7%"}, "dielectric constant κ": {"bar": "missed, with an error in a change of 37% (45% among films), against a bar of 15% and 90% for predicting no change", "least_change_taken_as_resolved": "57%"}, "Tauc gap": {"bar": "missed, with an error in a change of 23%, against a bar of 9% and 39% for predicting no change", "least_change_taken_as_resolved": "26%"}, "mean bond length": {"bar": "missed, with an error in a change of 2.7% among films, against a bar of 2% and 22% for predicting no change", "least_change_taken_as_resolved": "4%"}, "mean coordination number": {"bar": "missed, with an error in a change of 13% (15% among films), against a bar of 10% and 69% for predicting no change", "least_change_taken_as_resolved": "17%"}}}, "atoms_in_the_cell": {"Hf": 23, "La": 2, "O": 67, "Si": 9}, "density_g_per_cm3": 7.175, "youngs_modulus_gpa": 109.87, "mean_coordination": 5.647, "mean_bond_length_angstrom": 2.042, "formation_energy_ev_per_atom": -3.493, "static_dielectric_constant": 12.912, "refractive_index": 1.916, "tauc_gap_ev": 5.966, "bulk_modulus_gpa": 92.23, "shear_modulus_gpa": 42.21, "electronic_dielectric_constant": 3.583, "hse06_gap_between_levels_at_gamma_ev": 5.865, "failures": [], "structure_from_the_learned_potential": {"cubic_cell_side_angstrom": 11.0, "positions_angstrom": {"Hf": [[8.056, 3.553, 10.918], [3.873, 6.485, 1.667], [3.461, 5.313, 4.834], [2.017, 8.694, 7.084], [9.944, 9.486, 7.744], [10.805, 4.657, 3.841], [7.111, 1.492, 8.529], [3.763, 3.107, 7.962], [9.404, 1.546, 5.373], [1.071, 0.959, 7.264], [4.136, 0.131, 5.507], [9.148, 6.418, 9.343], [6.546, 9.103, 6.174], [0.211, 4.513, 0.723], [6.308, 3.05, 5.753], [7.588, 8.526, 1.593], [6.661, 6.077, 4.164], [0.735, 4.206, 6.923], [4.736, 3.064, 0.563], [5.428, 10.761, 2.583], [1.474, 10.931, 3.678], [4.651, 9.009, 0.03], [9.895, 8.557, 4.51]], "La": [[9.562, 0.493, 1.945], [2.226, 0.477, 10.923]], "O": [[6.481, 4.627, 0.827], [6.501, 3.98, 3.695], [7.881, 2.026, 6.7], [8.612, 6.589, 7.473], [2.394, 4.735, 8.318], [7.252, 6.867, 2.543], [9.947, 2.896, 4.017], [7.279, 5.224, 9.582], [1.763, 1.888, 3.918], [5.754, 10.17, 4.586], [10.186, 0.295, 6.893], [8.147, 2.697, 1.765], [7.512, 1.761, 4.218], [0.071, 5.633, 8.366], [5.352, 6.896, 0.042], [4.308, 10.822, 0.85], [1.502, 4.737, 5.163], [5.526, 8.81, 1.974], [8.902, 2.24, 9.421], [7.378, 10.612, 2.041], [4.741, 6.202, 3.5], [9.267, 8.91, 2.66], [0.682, 1.73, 9.177], [4.522, 4.424, 6.226], [0.017, 6.781, 4.204], [10.084, 5.248, 2.096], [5.751, 10.98, 7.023], [0.061, 8.494, 6.356], [6.003, 7.39, 5.508], [1.36, 5.758, 10.647], [9.655, 4.781, 10.452], [10.566, 2.581, 0.382], [3.521, 0.882, 7.829], [10.045, 4.926, 5.886], [6.879, 9.218, 10.738], [2.0, 10.781, 5.806], [1.032, 8.914, 3.784], [0.976, 10.051, 8.228], [3.966, 9.45, 6.953], [2.462, 7.316, 5.414], [6.491, 2.444, 10.309], [6.504, 8.617, 8.191], [3.514, 10.757, 3.578], [8.61, 6.842, 4.84], [5.802, 10.948, 9.336], [5.742, 2.759, 7.75], [8.552, 9.288, 5.989], [3.024, 2.225, 1.499], [8.009, 6.973, 0.107], [10.12, 0.163, 10.657], [2.161, 2.682, 6.872], [2.118, 7.344, 8.5], [3.731, 2.616, 9.908], [3.541, 3.837, 3.549], [5.697, 1.932, 2.181], [10.763, 2.532, 6.583], [1.188, 3.885, 2.436], [0.977, 0.082, 1.777], [3.798, 4.755, 0.818], [9.782, 8.261, 9.303], [3.659, 9.783, 9.413], [8.198, 10.596, 8.632], [2.274, 6.499, 2.974], [7.411, 4.864, 5.852], [10.316, 10.993, 4.238], [4.797, 1.911, 5.226], [3.127, 8.083, 0.766]], "Si": [[2.438, 2.896, 2.875], [1.55, 5.951, 9.063], [10.312, 1.62, 10.054], [8.71, 5.804, 6.11], [1.513, 7.403, 4.065], [4.494, 10.572, 8.196], [6.995, 2.629, 2.924], [6.981, 9.721, 9.237], [6.686, 5.996, 10.909]]}}, "structure_relaxed_by_dft": {"cubic_cell_side_angstrom": 10.972, "positions_angstrom": {"Hf": [[8.04, 3.541, 10.887], [3.858, 6.476, 1.652], [3.45, 5.308, 4.822], [2.024, 8.703, 7.053], [9.92, 9.463, 7.744], [10.763, 4.645, 3.837], [7.079, 1.483, 8.504], [3.743, 3.098, 7.928], [9.363, 1.531, 5.367], [1.065, 0.965, 7.235], [4.128, 0.148, 5.49], [9.15, 6.404, 9.325], [6.505, 9.073, 6.16], [0.226, 4.508, 0.73], [6.297, 3.062, 5.76], [7.582, 8.493, 1.585], [6.633, 6.055, 4.153], [0.724, 4.199, 6.903], [4.709, 3.03, 0.56], [5.405, 10.722, 2.569], [1.465, 10.894, 3.685], [4.643, 8.984, 0.008], [9.872, 8.552, 4.503]], "La": [[9.542, 0.487, 1.935], [2.18, 0.436, 10.882]], "O": [[6.463, 4.604, 0.819], [6.501, 3.972, 3.692], [7.863, 2.039, 6.699], [8.603, 6.616, 7.458], [2.386, 4.724, 8.289], [7.229, 6.842, 2.532], [9.9, 2.881, 4.005], [7.28, 5.205, 9.551], [1.771, 1.873, 3.943], [5.741, 10.15, 4.576], [10.15, 0.295, 6.886], [8.123, 2.684, 1.757], [7.489, 1.735, 4.211], [0.072, 5.64, 8.349], [5.334, 6.875, 0.028], [4.294, 10.796, 0.832], [1.496, 4.729, 5.148], [5.506, 8.774, 1.956], [8.887, 2.229, 9.388], [7.354, 10.583, 2.022], [4.726, 6.185, 3.479], [9.254, 8.896, 2.644], [0.692, 1.761, 9.133], [4.519, 4.418, 6.212], [0.006, 6.762, 4.208], [10.057, 5.249, 2.093], [5.768, 0.016, 7.018], [0.068, 8.486, 6.342], [5.961, 7.36, 5.5], [1.378, 5.758, 10.627], [9.652, 4.758, 10.426], [10.553, 2.571, 0.389], [3.511, 0.878, 7.777], [10.012, 4.921, 5.887], [6.871, 9.181, 10.713], [1.994, 10.713, 5.803], [1.026, 8.885, 3.763], [0.971, 10.038, 8.22], [4.004, 9.428, 6.912], [2.46, 7.308, 5.399], [6.481, 2.411, 10.289], [6.454, 8.585, 8.178], [3.504, 10.728, 3.57], [8.581, 6.833, 4.817], [5.774, 10.901, 9.33], [5.723, 2.763, 7.747], [8.514, 9.267, 5.981], [3.007, 2.201, 1.5], [7.998, 6.947, 0.112], [10.142, 0.157, 10.603], [2.15, 2.679, 6.827], [2.126, 7.337, 8.463], [3.709, 2.59, 9.871], [3.537, 3.828, 3.542], [5.67, 1.92, 2.188], [10.733, 2.521, 6.549], [1.177, 3.861, 2.444], [0.971, 0.085, 1.789], [3.786, 4.732, 0.815], [9.766, 8.253, 9.321], [3.621, 9.756, 9.363], [8.18, 10.562, 8.615], [2.258, 6.467, 2.961], [7.382, 4.868, 5.865], [10.296, 10.952, 4.231], [4.788, 1.925, 5.211], [3.11, 8.08, 0.753]], "Si": [[2.434, 2.877, 2.88], [1.559, 5.949, 9.038], [10.298, 1.63, 10.018], [8.682, 5.813, 6.1], [1.5, 7.375, 4.052], [4.491, 10.547, 8.172], [6.975, 2.612, 2.922], [6.967, 9.682, 9.214], [6.672, 5.977, 10.879]]}}, "run_times": ["melt and quench on the learned potential PET-MAD-S 1.6 (with VASP's single points, to correct its pressure), 6 runs (98 to 101 atoms): 4,155 to 7,763 s each on 4 vCPUs (AMD EPYC, Intel Xeon).", "r²SCAN+rVV10 relaxation in VASP, 6 runs (98 to 101 atoms): 459 to 1,752 s each on 16 vCPUs (AMD EPYC, Intel Xeon).", "r²SCAN response to a field in VASP, 4 runs (98 to 101 atoms): 1,023 to 2,203 s each on 16 vCPUs (AMD EPYC, Intel Xeon).", "r²SCAN+rVV10 force constants in VASP, 4 runs (98 to 101 atoms): 861 to 1,756 s each on 16 vCPUs (AMD EPYC, Intel Xeon).", "r²SCAN+rVV10 elastic constants in VASP, 5 runs (98 to 101 atoms): 1,393 to 2,506 s each on 16 vCPUs (AMD EPYC).", "HSE06 levels in VASP, 4 runs (98 to 101 atoms): 276 to 369 s each on 16 vCPUs (AMD EPYC, Intel Xeon).", "r²SCAN optical spectrum in VASP, 4 runs (98 to 101 atoms): 641 to 1,029 s each on 16 vCPUs (AMD EPYC).", "r²SCAN+rVV10 elastic constants in VASP, with no result: 1,231 s on 16 vCPUs (AMD EPYC)."]}